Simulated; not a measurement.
{"formula": "BaSrAuI", "space_group": "R3m", "property": "electric field gradients and quadrupole couplings", "method": {"name": "r²SCAN+rVV10", "program": "dft", "known_error": "These runs use's own PAW data, which differ from the ground state's."}, "notes": ["The gradients are for atoms at rest. Vzz is the tensor's principal value of largest size. A coupling is the size of eQVzz/h, for the isotope's tabulated quadrupole moment Q (Stone, IAEA, INDC(NDS)-0833, 2021).", "Spin–orbit coupling is left out, which can move the gradients at and beside Au and I. In our tests it moved some heavy elements' by next to nothing, and Bi's in Bi₂Se₃ by over half.", "The remaining notes are on the crystal's structure and ground state.", "With spin–orbit coupling a gap in r²SCAN+rVV10 is usually too narrow, so it needn't be nearer the real one than the gap without."], "caution": "The crystal's structure or ground state is in some doubt; see the notes after the results.", "values": {"sites": {"Ba": {"Vzz_1e21_V_per_m2": -4.62, "asymmetry": 0.0, "isotope": "137Ba", "quadrupole_coupling_size_MHz": 26.4, "highest_NQR_line_MHz": 13.2}, "Sr": {"Vzz_1e21_V_per_m2": -1.08, "asymmetry": 0.0, "isotope": "87Sr", "quadrupole_coupling_size_MHz": 7.94, "highest_NQR_line_MHz": 1.32}, "Au": {"Vzz_1e21_V_per_m2": 7.22, "asymmetry": 0.0, "Vzz_axis": "along c", "isotope": "197Au", "quadrupole_coupling_size_MHz": 95.6, "highest_NQR_line_MHz": 47.8}, "I": {"Vzz_1e21_V_per_m2": 4.16, "asymmetry": 0.0, "isotope": "127I", "quadrupole_coupling_size_MHz": 69.2, "highest_NQR_line_MHz": 20.8}}}, "structure": {"cell": {"a": 4.559, "c": 25.692}, "sites": [["Ba", "3a", 0, 0, 0], ["Sr", "3a", 0, 0, 0.1968], ["Au", "3a", 0, 0, 0.596], ["I", "3a", 0, 0, 0.4331]], "relaxed_in": "r²SCAN+rVV10", "starting_structure": "a calculated one from the Alexandria database"}, "ground_state": {"method": "r²SCAN+rVV10", "program": "dft", "energy_above_hull_meV_per_atom": 35, "magnetic_order": "none"}, "notes_on_the_results": {"notes": ["By Löwdin's projections in the DFT code, Au's d orbitals hold 9.68 electrons, and dxy + dx²−y² − (dxz + dyz)/2 − dz² is −0.01, with z along the axis of Vzz. These counts move charge from anions to cations, so they compare only between sites with like neighbours, and to about 0.03 electron. A positive imbalance makes Vzz more positive, but uneven p orbitals, which aren't counted, often outweigh it.", "The gradient at Au is less sure than the known error says. Those of linear gold(I) were 11 to 38% too small, and those of square-planar gold(III) up to 1.9 mm/s off, most of all where the measured one is near zero.", "The remaining notes are on the crystal's structure and ground state.", "In r²SCAN+rVV10, a gap as narrow as this crystal's is often half the real one, or less.", "Spin–orbit coupling takes the ground state's density of states at the Fermi level from 0.00 to 0.04 per eV per atom."]}, "run_times": {"this_property": ["r²SCAN+rVV10 single point with electric field gradients (4 atoms, 256 k-points): 12 s on 4 vCPUs (Intel Xeon).", "r²SCAN+rVV10 single point (4 atoms, 256 k-points): 30 s on 4 vCPUs (Intel Xeon).", "Together these used 2.8 vCPU-minutes."]}}